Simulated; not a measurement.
{"formula": "Ba2LaTaO6", "space_group": "P2_1/c", "property": "point defect", "of": {"defect": "K on Ba's site"}, "method": {"name": "DD-RSH-CAM supercell at one k-point, with the atoms held where r²SCAN left them after a search in PBEsol, and corrected for its size", "program": "VASP 6.6.1, with our DFT code for the band gap and the permittivities, and pydefect 0.10.1 for the correction", "known_error": "Four deep acceptors' levels were 0.4 to 1.2 eV deeper than measured."}, "notes": ["Charges from +1 to −1 were calculated, in a supercell of 80 atoms whose images lie 12.2 Å apart. There, at one mean-value k-point, away from Γ, VASP relaxed ten defect structures with PBEsol, and then, with r²SCAN, the best at each charge that the defect held. A relaxation stops, often at its first step in the second functional, once it is predicted to gain under 4 meV more in the first or 8 meV in the second, and that gain is counted. One that runs out of steps may have up to 50 meV left. The size correction (after Kumagai and Oba) uses a static permittivity of 31 to 47 by axis.", "This K has no valence electron left to give once the defect's charge is −1, so at +1 the further holes are on the host's atoms. Only the nearest neighbours are listed, so longer bonds may be left out.", "The remaining notes are on the crystal's structure and ground state.", "In a wide-gap oxide of Ti, V, Nb, Ta, Mo or W, the gap in r²SCAN is typically 0 to 15% below the measured edge of absorption, by our tests."], "caution": "Some of these results are doubtful; see the notes after them.", "values": {"host_band_gap_eV": 6.32, "stable_charges": [1, -1], "transition_levels": [{"charges": "+1/-1", "above_valence_band_eV": 1.78, "below_conduction_band_eV": 4.54}]}, "structure": {"cell": {"a": 6.165, "b": 6.097, "c": 10.537, "beta": 125.15}, "sites": [["Ba", "4e", 0.2585, 0.0067, 0.752], ["La", "2a", 0, 0, 0], ["Ta", "2d", 0.5, 0, 0.5], ["O", "4e", 0.2029, 0.0045, 0.2737], ["O", "4e", 0.3053, 0.7222, 0.0387], ["O", "4e", 0.3227, 0.2395, 0.5391]], "relaxed_in": "r²SCAN", "starting_structure": "a calculated one from the Materials Project"}, "ground_state": {"method": "r²SCAN", "program": "our DFT code", "energy_above_hull_meV_per_atom": 0, "magnetic_order": "none"}, "notes_on_the_results": {"notes": ["VASP then ran DD-RSH-CAM on three of the defect's structures and on the perfect cell, with the atoms held. Those are the states that were stable in r²SCAN or might become so, and the hybrid hasn't tested any other charge. The valence-band top is the perfect cell's highest level, moved by r²SCAN's step from its k-point to the true top, and the gap of 6.3 eV is DD-RSH-CAM's by our DFT code. These values leave out spin–orbit coupling, which narrows the ground state's gap by 0.02 eV. DD-RSH-CAM's share of exact exchange falls from 100% at short range to 23% at long range, which is the inverse of the crystal's electronic permittivity, and is half way between at 0.3 Å. Where a band edge is made of d levels whose shell isn't full, DD-RSH-CAM's gap can be far too wide: by 1 to 3 eV in the monoxides from MnO to NiO (Liu et al., 2020, J. Phys.: Condens. Matter 32, 015502). In our tests it is 0.7 eV too wide in TiO₂, whose shell is empty, and in LiCoO₂, whose cobalt has no moment, it is 6.5 eV where HSE06 gives 4.2.", "As the Fermi level rises through the gap, the defect's charge goes from +1 to −1. (+1/−1) lies 1.78 eV above the valence-band top and 4.54 eV below the conduction-band bottom. It takes more than one electron at once (negative U), and there the charge 0 lies 0.13 eV higher.", "Counting from the valence-band top, the study from r²SCAN's energies, in HSE06's gap of 5.1 eV, has (+1/0) at 0.80 eV; (0/−1) at 0.90 eV. That puts (+1/0) 4.30 eV and (0/−1) 4.19 eV below HSE06's conduction-band bottom. That study's energy at a charge of 0 isn't plain r²SCAN's, whose self-interaction tends to spread a carrier. The trapped hole's energy is taken from its orbital, as calculated in the same structure without that carrier.", "At a charge of −1, it has 11 O at 2.81 to 3.40 Å, where Ba had 11 O at 2.70 to 3.44 Å. At a charge of +1, it has 9 O at 2.64 to 3.34 Å, where Ba had 8 O at 2.70 to 3.21 Å (of which 1 O is now 3.28 Å away), and lies 0.3 Å off the site, and one O atom has moved 1.0 Å towards the defect's site, and two O have formed a bond of 1.50 Å.", "At a charge of +1, DD-RSH-CAM leaves a force of 1.0 eV/Å, net of any in the perfect cell, on an atom, so that state might gain up to some tenths of an eV by relaxing. With self-interaction taken out, the study in r²SCAN traps a hole 0.90 eV from the valence-band top, at a charge of 0. Methods can differ by half an eV or more on such a carrier, even on one structure."]}, "run_times": {"this_property": ["Our DFT code, r²SCAN DFPT permittivity and Born charges with their ground state (20 atoms, 36 k-points, further k-points of its own for the field's response): 27 s on 16 vCPUs (AMD EPYC).", "Our DFT code, RPA@r²SCAN dielectric matrix at one q-point with its ground state (20 atoms, 2 k-points, 1,351 empty bands, 150 eV screening cutoff): 23 s on 16 vCPUs (AMD EPYC).", "Our DFT code, DD-RSH-CAM single point (20 atoms, 18 k-points): 37 s on 16 vCPUs (AMD EPYC).", "Our DFT code, DD-RSH-CAM's screened stand-in single point with band energies (20 atoms, 18 k-points, bands at 4 k-points): 85 s on 16 vCPUs (AMD EPYC).", "Our DFT code, r²SCAN single point (20 atoms, 36 k-points): 9 s on 4 vCPUs (AMD EPYC).", "Our DFT code, r²SCAN single point (20 atoms, 108 k-points): 12 s on 16 vCPUs (AMD EPYC).", "Our DFT code, HSE06 single point with band energies (20 atoms, 18 k-points, bands at 4 k-points): 1.7 min on 16 vCPUs (AMD EPYC).", "Our DFT code, r²SCAN single point with band energies (20 atoms, 75 k-points, bands at 4 k-points): 13 s on 4 vCPUs (AMD EPYC).", "Our DFT code, r²SCAN DFPT Γ-point phonons, permittivity and Born charges with their ground state (20 atoms, 36 k-points, further k-points of its own for the field's response): 80 s on 16 vCPUs (AMD EPYC).", "pydefect, finite-size charge corrections, 21 runs: 2 to 3 s each on 4 vCPUs, summing to 44 s.", "Its runs, timed or not, include those on the perfect crystal, and the semilocal search for the defect's structures."]}}